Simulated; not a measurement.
{"material": "amorphous Si₄₃N₂₇H₂₁C₉ at 2.401 g/cm³", "family": "covalent amorphous films", "design": {"base": "Si", "second": "C", "second_percent": 9, "third": "H", "third_percent": 21, "fourth": "N", "fourth_percent": 27, "packing": 93}, "nominal_atomic_percent": {"C": 9.0, "H": 21.0, "N": 27.0, "Si": 43.0}, "method": "One cell of this glass, which learned potentials quenched from the melt and DFT then relaxed. One cell's values scatter about the glass's. Springs hindered gas molecules from forming while it was hot, and where there is Si they also hinder any O from bonding to C or H. The density is an input. So fast a quench leaves far more dangling bonds than a real film has, and the composition may really crystallise or unmix. VASP then calculated the cells in r²SCAN+rVV10 at one k-point, without spin. A learned potential proposes how the ions follow a strain or a field, and directions in which it slides are pinned. That can leave one cell's modulus a fifth too high. The moduli are Voigt's averages, an upper bound. Neighbours are counted within 0.4 Å of the sum of their covalent radii but not across four-membered rings, and their means are over the atoms other than hydrogen. The mean bond length averages each kind of bond's median, and leaves out bonds to hydrogen. The formation energy is from the elements' crystals and molecules, with no correction. The electrons' responses are plain r²SCAN's. The spectrum is of independent electrons on a finer mesh, with the empty bands raised by HSE06's shift. The index is at 633 nm, from ε∞ in a finite field, with that spectrum's dispersion.", "check_against_measurements": {"summary": "Against measurements on deposited films, at their measured densities, this method's mean error, and its root-mean-square error in a change, were: Young's modulus 15% high and 31% (9 cases, and 4 with no value); index 31% high and 76% (10 cases, and 7 with no value); dielectric constant κ 4% low and 23% (13 cases, and 1 with no value). Over amorphous materials of all sorts, they were 1% high and 2% for 50 bond lengths, and 1% high and 13% for 53 coordination numbers. The index did no better than predicting no change. No formation energy or thermal conductivity was compared.", "properties": {"Young's modulus": {"bar": "missed, with an error in a change of 31%, against a bar of 22% and 143% for predicting no change", "least_change_taken_as_resolved": "37%"}, "dielectric constant κ": {"bar": "missed, with an error in a change of 23%, against a bar of 15% and 40% for predicting no change", "least_change_taken_as_resolved": "27%"}, "mean bond length": {"bar": "missed, with an error in a change of 2.7% among films, against a bar of 2% and 22% for predicting no change", "least_change_taken_as_resolved": "4%"}, "mean coordination number": {"bar": "missed, with an error in a change of 13% (15% among films), against a bar of 10% and 69% for predicting no change", "least_change_taken_as_resolved": "17%"}}, "failed": {"refractive index": "an error in a change of 76%, against a bar of 3.5% and 18% for predicting no change"}}, "atoms_in_the_cell": {"C": 10, "H": 25, "N": 31, "Si": 50}, "density_g_per_cm3": 2.401, "youngs_modulus_gpa": 148.024, "mean_coordination": 3.582, "mean_bond_length_angstrom": 1.872, "formation_energy_ev_per_atom": -0.415, "pressure_gpa": -2.862, "bulk_modulus_gpa": 82.283, "shear_modulus_gpa": 61.668, "failures": [], "structure_from_the_learned_potential": {"cubic_cell_side_angstrom": 11.112, "positions_angstrom": {"C": [[7.272, 10.611, 9.675], [9.64, 9.494, 0.335], [7.535, 2.646, 9.674], [6.144, 8.003, 10.623], [5.082, 9.409, 7.946], [8.15, 4.116, 1.263], [7.9, 9.1, 6.751], [4.954, 1.255, 8.172], [7.407, 6.865, 2.583], [10.624, 8.035, 6.096]], "H": [[5.673, 1.287, 10.633], [10.952, 7.22, 9.767], [1.842, 2.635, 2.407], [0.581, 3.831, 4.186], [5.787, 2.936, 5.136], [3.654, 3.997, 1.406], [4.093, 2.336, 3.143], [10.396, 1.427, 6.866], [3.415, 3.463, 8.638], [3.304, 1.826, 10.292], [5.294, 4.084, 10.277], [3.535, 7.208, 4.085], [1.152, 3.179, 9.383], [6.233, 1.106, 2.49], [0.115, 7.317, 6.675], [1.296, 5.192, 1.969], [7.66, 1.801, 6.149], [5.79, 5.578, 0.738], [2.884, 0.855, 1.046], [3.56, 9.549, 3.89], [6.273, 2.321, 0.989], [0.051, 1.218, 0.454], [6.022, 11.079, 5.998], [9.708, 1.654, 4.949], [0.949, 3.791, 0.567]], "N": [[7.526, 5.438, 9.827], [3.057, 8.26, 6.382], [4.844, 8.144, 2.078], [8.591, 7.987, 9.203], [3.431, 11.105, 5.882], [10.28, 8.153, 2.953], [9.891, 10.425, 8.203], [3.48, 2.913, 6.11], [9.859, 5.313, 3.285], [3.0, 4.618, 3.842], [10.761, 10.941, 2.607], [7.059, 9.866, 1.548], [9.451, 6.558, 0.556], [5.718, 7.865, 5.309], [1.18, 1.307, 4.608], [10.371, 2.535, 2.596], [6.752, 5.349, 5.319], [1.031, 6.539, 4.161], [8.005, 3.133, 3.923], [7.704, 0.067, 4.225], [4.156, 5.692, 6.195], [5.711, 4.351, 2.954], [5.769, 4.078, 7.761], [1.27, 10.166, 7.148], [9.933, 4.066, 10.098], [6.343, 6.848, 7.778], [4.269, 10.503, 10.442], [1.286, 9.527, 4.43], [10.099, 10.511, 5.394], [8.589, 1.054, 0.912], [1.398, 4.819, 6.101]], "Si": [[1.782, 8.939, 0.807], [8.266, 1.694, 4.798], [6.536, 10.839, 2.905], [4.873, 11.013, 6.91], [10.202, 1.138, 1.576], [0.259, 10.938, 4.23], [4.521, 9.723, 2.797], [5.651, 9.564, 9.818], [3.449, 8.575, 8.099], [2.859, 7.613, 10.207], [10.428, 1.037, 8.306], [7.07, 7.047, 9.395], [6.473, 4.124, 9.377], [6.218, 8.361, 6.905], [9.565, 7.949, 10.623], [8.84, 7.414, 6.158], [3.011, 4.525, 5.584], [8.146, 10.531, 0.326], [9.196, 3.039, 8.878], [4.105, 3.771, 2.797], [3.39, 7.361, 1.501], [6.432, 8.187, 1.33], [4.083, 7.249, 5.428], [9.326, 6.75, 2.379], [4.4, 2.961, 7.643], [6.554, 3.929, 4.384], [9.481, 5.061, 6.807], [2.431, 1.475, 5.976], [1.612, 0.605, 8.014], [8.455, 10.155, 5.346], [0.782, 2.529, 3.416], [7.64, 2.478, 0.485], [7.091, 6.911, 4.546], [0.56, 5.344, 7.444], [0.538, 4.164, 10.314], [2.139, 5.883, 2.974], [5.799, 5.489, 6.793], [9.165, 3.798, 2.789], [2.334, 9.729, 5.837], [10.704, 9.388, 1.759], [10.758, 9.74, 6.854], [6.459, 1.162, 9.388], [1.137, 6.283, 9.505], [8.823, 5.085, 10.967], [3.612, 0.678, 9.411], [6.686, 5.222, 1.845], [8.416, 9.621, 8.529], [0.277, 8.057, 4.345], [3.422, 10.586, 0.894], [11.019, 5.266, 4.774]]}}, "structure_relaxed_by_dft": {"cubic_cell_side_angstrom": 11.112, "positions_angstrom": {"C": [[7.262, 10.624, 9.695], [9.626, 9.524, 0.364], [7.583, 2.649, 9.651], [6.108, 8.001, 10.609], [5.043, 9.441, 7.953], [8.156, 4.136, 1.267], [7.799, 9.306, 6.778], [4.964, 1.271, 8.174], [7.395, 6.88, 2.574], [10.548, 8.002, 6.067]], "H": [[5.686, 1.335, 10.622], [11.038, 6.958, 9.543], [1.845, 2.566, 2.356], [0.66, 3.843, 4.125], [5.779, 2.921, 5.142], [3.671, 3.948, 1.381], [4.1, 2.307, 3.147], [10.349, 1.412, 6.892], [3.423, 3.495, 8.619], [3.329, 1.89, 10.295], [5.328, 4.032, 10.271], [3.476, 7.241, 4.076], [1.176, 3.026, 9.56], [6.201, 1.162, 2.476], [10.893, 7.184, 6.712], [1.3, 5.207, 1.947], [7.705, 1.816, 6.196], [5.775, 5.59, 0.736], [2.783, 0.839, 0.997], [3.579, 9.614, 3.875], [6.264, 2.357, 0.956], [0.053, 1.227, 0.461], [6.0, 11.106, 5.952], [9.761, 1.745, 5.016], [0.926, 3.757, 0.71]], "N": [[7.538, 5.446, 9.832], [3.053, 8.247, 6.419], [4.831, 8.19, 2.086], [8.571, 7.996, 9.213], [3.414, 11.103, 5.886], [10.333, 8.126, 2.932], [9.909, 10.383, 8.238], [3.496, 2.911, 6.103], [9.85, 5.316, 3.306], [3.022, 4.599, 3.819], [10.77, 10.947, 2.622], [7.036, 9.898, 1.554], [9.465, 6.576, 0.552], [5.684, 7.886, 5.293], [1.213, 1.327, 4.604], [10.377, 2.547, 2.602], [6.744, 5.365, 5.297], [1.038, 6.502, 4.176], [8.018, 3.141, 3.945], [7.746, 0.153, 4.179], [4.17, 5.698, 6.178], [5.719, 4.348, 2.956], [5.787, 4.1, 7.753], [1.283, 10.138, 7.183], [9.971, 4.038, 10.155], [6.323, 6.881, 7.765], [4.252, 10.54, 10.433], [1.303, 9.512, 4.448], [10.146, 10.6, 5.434], [8.587, 1.078, 0.924], [1.425, 4.794, 6.072]], "Si": [[1.778, 8.947, 0.811], [8.316, 1.708, 4.839], [6.569, 10.914, 2.911], [4.873, 11.041, 6.889], [10.199, 1.146, 1.587], [0.263, 10.943, 4.263], [4.54, 9.79, 2.784], [5.643, 9.597, 9.819], [3.525, 8.463, 8.101], [2.842, 7.549, 10.268], [10.432, 0.983, 8.322], [7.056, 7.042, 9.375], [6.509, 4.117, 9.364], [6.223, 8.409, 6.889], [9.401, 8.001, 10.693], [8.704, 7.911, 5.746], [3.036, 4.518, 5.561], [8.127, 10.568, 0.33], [9.289, 3.009, 8.889], [4.124, 3.742, 2.778], [3.372, 7.382, 1.555], [6.421, 8.211, 1.334], [4.062, 7.253, 5.416], [9.331, 6.755, 2.389], [4.422, 2.978, 7.638], [6.559, 3.919, 4.395], [9.532, 4.795, 7.026], [2.431, 1.483, 5.971], [1.602, 0.606, 8.014], [8.498, 10.065, 5.163], [0.805, 2.526, 3.392], [7.646, 2.504, 0.478], [7.014, 6.92, 4.508], [0.621, 5.012, 7.513], [0.571, 4.075, 10.429], [2.143, 5.872, 2.973], [5.82, 5.511, 6.785], [9.156, 3.799, 2.8], [2.333, 9.723, 5.862], [10.733, 9.393, 1.77], [10.747, 9.739, 6.846], [6.474, 1.18, 9.381], [1.193, 6.116, 9.502], [8.846, 5.085, 10.964], [3.61, 0.734, 9.415], [6.685, 5.23, 1.84], [8.387, 9.644, 8.513], [0.301, 8.035, 4.356], [3.409, 10.606, 0.884], [11.015, 5.206, 4.79]]}}, "run_times": ["melt and quenches on learned NEPs in LAMMPS, and an anneal on PET-MAD-S 1.6, 6 runs (116 to 118 atoms): 4,408 to 4,703 s each on 4 vCPUs (AMD EPYC).", "r²SCAN+rVV10 relaxation in VASP, 6 runs (116 to 118 atoms): 331 to 1,464 s each on 16 vCPUs (AMD EPYC, Intel Xeon).", "r²SCAN response to a field in VASP, 3 runs (116 to 117 atoms): 1,070 to 1,797 s each on 16 vCPUs (AMD EPYC, Intel Xeon).", "r²SCAN response to a field in VASP (again, by damped steps, as the Born charges had missed their sum rule) (116 atoms): 3,234 s on 16 vCPUs (Intel Xeon).", "r²SCAN+rVV10 force constants in VASP, 3 runs (116 to 117 atoms): 461 to 767 s each on 16 vCPUs (AMD EPYC).", "r²SCAN+rVV10 elastic constants in VASP, 6 runs (116 to 118 atoms): 694 to 1,397 s each on 16 vCPUs (AMD EPYC, Intel Xeon).", "HSE06 levels in VASP, 4 runs (116 to 118 atoms): 121 to 399 s each on 16 vCPUs (AMD EPYC).", "r²SCAN optical spectrum in VASP, 4 runs (116 to 118 atoms): 350 to 727 s each on 16 vCPUs (AMD EPYC, Intel Xeon).", "r²SCAN response to a field in VASP, with no result: 65 s on 16 vCPUs (Intel Xeon)."]}